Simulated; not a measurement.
{"formula": "CaMgRu2Ge2", "space_group": "P4mm", "property": "plasma frequency and Fermi velocity", "method": {"name": "r²SCAN", "program": "The DFT code and BoltzTraP2 26.3.1", "known_error": "In our tests on 28 metals, its plasma frequencies missed the measured ones by 13% in the median and were mostly too high, most of all in the magnets Fe and FeSn, at 1.7 and 2.6 times the measured."}, "notes": ["BoltzTraP2 interpolated the bands from 168 irreducible k-points. The sums over the Fermi surface are at 300 K, without spin–orbit coupling. The plasma frequency is Drude's, unscreened. All electrons are taken to have one mean free path λ, which isn't calculated. Correlations that make electrons heavier are left out."], "structure": {"cell": {"a": 4.251, "c": 6.291}, "sites": [["Ca", "1a", 0, 0, 0], ["Mg", "1b", 0.5, 0.5, 0.3657], ["Ru", "2c", 0.5, 0, 0.6644], ["Ge", "1a", 0, 0, 0.4765], ["Ge", "1b", 0.5, 0.5, 0.8763]], "relaxed_in": "r²SCAN", "starting_structure": "a calculated one from the Open Quantum Materials Database"}, "values": {"plasma_frequency_eV": 2.47, "rms_fermi_velocity_1e5_m_per_s": 3.29, "resistivity_times_mean_free_path_1e-16_ohm_m2": 29.8, "lowest_plasma_frequency_eV": 1.0, "highest_plasma_frequency_eV": 2.94, "resistivity_times_mean_free_path_along_best_axis_1e-16_ohm_m2": 21.5, "resistivity_times_mean_free_path_along_worst_axis_1e-16_ohm_m2": 128}, "ground_state": {"method": "r²SCAN", "program": "dft", "energy_above_hull_meV_per_atom": 16, "magnetic_order": "none"}, "notes_on_the_results": {"notes": ["The plasma frequency is 2.94 eV in the ab plane and 1.00 along c, with a root mean square of 2.47. On their own k-mesh, these sums have 0.41 states per eV and atom at the Fermi level.", "The resistivity times λ is 21.5 × 10⁻¹⁶ Ω m² in the ab plane and 128 along c, with a harmonic mean of 29.8."]}, "run_times": {"this_property": ["r²SCAN single point with band energies, 2 runs (6 atoms, 392 k-points): 16 s (bands at 75 k-points) and 22 s (bands at 168 k-points) on 4 vCPUs (AMD EPYC).", "r²SCAN single point with band energies (6 atoms, 392 k-points, bands at 320 k-points): 15 s on 16 vCPUs (AMD EPYC).", "BoltzTraP2, band interpolation and Boltzmann transport, 2 runs (6 atoms, 6 bands): 7 s (75 irreducible k-points) and 7 s (168 irreducible k-points) on 4 vCPUs (AMD EPYC).", "Together these used 7.5 vCPU-minutes."]}}